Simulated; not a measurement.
{"formula": "Pa2InSb3", "space_group": "P-4m2", "property": "Bader charges", "method": {"name": "r²SCAN+rVV10, with Bader's analysis of the density", "program": "our DFT code", "known_error": "In our tests on over 100 crystals, our DFT code's and VASP's mean charges of an element differed by 0.01 e in the median, and by about 0.3 e at most, in perchlorates, where our DFT code's match a calculation with all the electrons."}, "notes": ["Sites are numbered by element in the order of the structure's list, and are given only where an element's atoms differ by 0.05 e or more.", "A Bader charge is not an oxidation state: in a salt it's usually smaller, and in an alloy it also counts how the atoms share the space.", "Our own script averages the atoms' charges, and gives any maximum of the density on a bond between two like atoms of a non-metal or metalloid to those atoms.", "Electrons between the atoms, as in an electride, count as an atom's unless the density has a maximum there.", "The values leave out spin–orbit coupling.", "The remaining notes are on the crystal's structure and ground state.", "Few compounds of Pa have been made, so a missing competing phase is likelier than usual.", "DFT can miss strong correlation in the 5f bands of protactinium, so the real states at the Fermi level may be quite different."], "structure": {"cell": {"a": 4.292, "c": 8.728}, "sites": [["Pa", "2g", 0, 0.5, 0.2839], ["In", "1a", 0, 0, 0], ["Sb", "1b", 0.5, 0.5, 0], ["Sb", "2g", 0, 0.5, 0.6433]], "relaxed_in": "r²SCAN+rVV10", "starting_structure": "a calculated one from the Open Quantum Materials Database"}, "values": {"mean_charges_e": {"Pa": 1.51, "In": -0.1, "Sb": -0.97}, "charges_of_unlike_sites_e": {"Sb1": -0.79, "Sb2": -1.07}, "mean_basin_volumes_Å3": {"Pa": 22.9, "In": 22.9, "Sb": 30.7}}, "ground_state": {"method": "r²SCAN+rVV10", "program": "our DFT code", "energy_above_hull_meV_per_atom": 0, "magnetic_order": "none"}, "notes_on_the_results": {"notes": ["The remaining notes are on the crystal's structure and ground state.", "Spin–orbit coupling takes the ground state's density of states at the Fermi level from 0.50 to 0.62 per eV per atom."]}, "run_times": {"this_property": ["Our DFT code, r²SCAN+rVV10 single point with Bader charges (6 atoms, 512 k-points): 57 s on 4 vCPUs (Intel Xeon)."]}}